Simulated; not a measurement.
{"formula": "C8H4BrNO3", "space_group": "Pna2_1", "property": "Bader charges", "method": {"name": "r²SCAN+rVV10, with Bader's analysis of the density", "program": "our DFT code", "known_error": "In our tests on over 100 crystals, our DFT code's and VASP's mean charges of an element differed by 0.01 e in the median, and by about 0.3 e at most, in perchlorates, where our DFT code's match a calculation with all the electrons."}, "notes": ["Sites are numbered by element in the order of the structure's list, and are given only where an element's atoms differ by 0.05 e or more.", "A Bader charge is not an oxidation state: in a salt it's usually smaller, and in an alloy it also counts how the atoms share the space.", "Our own script averages the atoms' charges, and gives any maximum of the density on a bond between two like atoms of a non-metal or metalloid to those atoms.", "The remaining notes are on the crystal's structure and ground state.", "In a crystal of molecules, the gap in r²SCAN+rVV10 was typically 35 to 45% narrower than by G₀W₀ in our tests."], "values": {"mean_charges_e": {"C": 0.52, "H": 0.22, "O": -1.2, "N": -1.36, "Br": -0.07}, "charges_of_unlike_sites_e": {"C1": 2.17, "C2": 1.57, "C3": 0.44, "C4": 0.03, "C5": 0.01, "C6": -0.01, "C7": 0.04, "C8": -0.1, "H1": 0.54, "H2": 0.13, "H3": 0.12, "H4": 0.11, "O1": -1.26, "O2": -1.14, "O3": -1.21}, "mean_basin_volumes_Å3": {"C": 8.6, "H": 5.2, "O": 16.4, "N": 13.5, "Br": 35.4}}, "structure": {"cell": {"a": 24.626, "b": 5.996, "c": 5.08}, "sites": [["C", "4a", 0.0281, 0.2029, 0], ["C", "4a", 0.092, 0.8977, 0.0698], ["C", "4a", 0.0931, 0.2318, 0.3507], ["C", "4a", 0.1151, 0.0242, 0.2859], ["C", "4a", 0.115, 0.357, 0.5562], ["C", "4a", 0.1586, 0.2725, 0.6971], ["C", "4a", 0.159, 0.9392, 0.4274], ["C", "4a", 0.1802, 0.064, 0.6311], ["H", "4a", 0.0325, 0.4599, 0.259], ["H", "4a", 0.0979, 0.5175, 0.6083], ["H", "4a", 0.1757, 0.7785, 0.374], ["H", "4a", 0.1757, 0.369, 0.8576], ["O", "4a", 0.0093, 0.7264, 0.3668], ["O", "4a", 0.0502, 0.0027, 0.932], ["O", "4a", 0.1058, 0.7163, 0.9948], ["N", "4a", 0.0493, 0.3092, 0.209], ["Br", "4a", 0.2394, 0.9464, 0.8246]], "relaxed_in": "r²SCAN+rVV10", "starting_structure": "a measured one from the Crystallography Open Database"}, "ground_state": {"method": "r²SCAN+rVV10", "program": "our DFT code", "energy_above_hull_meV_per_atom": 232, "magnetic_order": "none"}, "run_times": {"this_property": ["Our DFT code, r²SCAN+rVV10 single point with Bader charges (68 atoms, 60 k-points): 76 s on 16 vCPUs (Intel Xeon)."]}}